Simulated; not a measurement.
{"formula": "SrSO4", "space_group": "Pnma", "property": "point defect", "of": {"defect": "C on O's site", "site": ["O", "4c", 0.4057, 0.25, 0.9095]}, "method": {"name": "HSE06 supercell at one k-point, with the atoms held where r²SCAN left them after a search in PBEsol, and corrected for its size", "program": "VASP 6.6.1, with our DFT code for the band gap and the permittivities, and pydefect 0.10.1 for the correction", "known_error": "Only two deep acceptors' levels were checked, which were 0.06 and 0.13 eV deeper than measured; it binds localised holes less deeply than our study in r²SCAN, by up to 2 eV in the widest gaps."}, "notes": ["The remaining notes are on the crystal's structure and ground state.", "The gap in r²SCAN is typically 20 to 30% too narrow, by our tests."], "caution": "Some of these results are doubtful; see the notes after them.", "values": {"host_band_gap_eV": 8.09, "stable_charges": null, "transition_levels": [{"charges": "+4/+2", "above_valence_band_eV": null, "below_conduction_band_eV": null}, {"charges": "+2/0", "above_valence_band_eV": 2.94, "below_conduction_band_eV": 5.15}, {"charges": "0/-1", "above_valence_band_eV": 4.69, "below_conduction_band_eV": 3.41}, {"charges": "-1/-2", "above_valence_band_eV": 4.76, "below_conduction_band_eV": 3.34}]}, "structure": {"cell": {"a": 8.361, "b": 5.353, "c": 6.883}, "sites": [["Sr", "4c", 0.1838, 0.25, 0.1572], ["S", "4c", 0.0629, 0.25, 0.6842], ["O", "4c", 0.1952, 0.25, 0.542], ["O", "4c", 0.4057, 0.25, 0.9095], ["O", "8d", 0.0781, 0.0249, 0.8104]], "relaxed_in": "r²SCAN", "starting_structure": "a measured one from the Crystallography Open Database"}, "ground_state": {"method": "r²SCAN", "program": "our DFT code", "energy_above_hull_meV_per_atom": 0, "magnetic_order": "none"}, "notes_on_the_results": {"notes": ["Charges from +4 to −2 were calculated, in a supercell of 96 atoms whose images lie 10.8 Å apart. There, at one mean-value k-point, away from Γ, VASP relaxed 27 defect structures with PBEsol, and then, with r²SCAN, the best at each charge that the defect held. A relaxation stops, often at its first step in the second functional, once it is predicted to gain under 4 meV more in the first or 8 meV in the second, and that gain is counted. One that runs out of steps may have up to 50 meV left. The size correction (after Kumagai and Oba) uses a static permittivity of 8 to 38 by axis. Of three sites it is on the one that is lowest at a charge of −2, by 0.14 and 0.26 eV in PBEsol. Its other charges were started only there, and on another site its levels may differ.", "VASP then ran HSE06 on seven of the defect's structures and on the perfect cell, with the atoms held. Those are the states that were stable in r²SCAN or might become so, and the hybrid hasn't tested any other charge. The valence-band top is the perfect cell's highest level, moved by r²SCAN's step from its k-point to the true top, and the gap of 8.1 eV is HSE06's by our DFT code.", "As the Fermi level rises through the gap, the defect's charge seems to go from +4 to +2, then 0, then −1, then −2. (+4/+2) isn't settled: at a charge of +3, its electron might trap itself in so polar a crystal, and no distortion that would trap it was calculated. Whatever that state's energy, the charges +4 and +2 cross 1.46 eV above the valence-band top and 6.64 eV below the conduction-band bottom. The charge of +2 may not be stable at all, since the state at a charge of +3 may lie lower. (+2/0) lies 2.94 eV above the valence-band top and 5.15 eV below the conduction-band bottom. It takes more than one electron at once (negative U), and there the charge +1 lies 0.16 eV higher. (0/−1) lies 4.69 eV above the valence-band top and 3.41 eV below the conduction-band bottom. (−1/−2) lies 4.76 eV above the valence-band top and 3.34 eV below the conduction-band bottom.", "Counting from the valence-band top, the study from r²SCAN's energies, in the same gap, has (+4/+2) unsettled at 1.52 eV; (+2/+1) at 2.64 eV; (+1/0) at 2.82 eV; (0/−1) unsettled at 4.36 eV; (−1/−2) at 5.03 eV. That study's energy at a charge of −1 isn't plain r²SCAN's, whose self-interaction tends to spread a carrier. The trapped hole's energy is taken from its orbital, as calculated in the same structure without that carrier.", "At a charge of −2, it has 1 S at 1.53 Å, where O had 1 S at 1.46 Å. At a charge of −1, with one unpaired electron and 67% of the atoms' spin on one C, it has 1 S at 1.58 Å, where O had 1 S at 1.46 Å. At a charge of 0, it has 1 O at 1.24 Å, where O had 1 S at 1.46 Å (of which 1 S is now 1.84 Å away), and one O atom has moved 1.8 Å towards the defect's site. At a charge of +2, it has 2 O at 1.44 to 1.53 Å, where O had 1 S at 1.46 Å (of which 1 S is now 1.80 Å away), and lies 0.6 Å off the site, and 2 O atoms have moved 1.4 to 1.5 Å off their sites. At a charge of +4, it has 2 O at 1.28 Å, where O had 1 S at 1.46 Å (of which 1 S is now 1.80 Å away), and lies 0.6 Å off the site, and 4 O atoms have moved 1.3 to 1.6 Å off their sites.", "At a charge of −1, HSE06 leaves a force of 1.3 eV/Å, net of any in the perfect cell, on an atom, so that state might gain up to some tenths of an eV by relaxing. With self-interaction taken out, the study in r²SCAN traps a hole 5.03 eV from the valence-band top, at a charge of −1. Methods can differ by half an eV or more on such a carrier, even on one structure.", "No charge more positive than +4 was calculated, though it may reach one, so a level may be missing. Only the nearest neighbours are listed, so longer bonds may be left out.", "The charge −1 is stable by only 0.03 eV, which is within this method's error, so it may not be stable at all. HSE06 often makes so wide a gap too narrow, by a few tenths of an eV or, in the widest, by over 2 eV, so levels may lie further from one edge or both than is given, and one just inside the true gap may be missed.", "Another form of this crystal is 2 meV per atom lower, so this one may be unstable to a distortion that this supercell can't hold."]}, "run_times": {"this_property": ["Our DFT code, r²SCAN single point (24 atoms, 36 k-points): 10 s on 4 vCPUs (AMD EPYC).", "Our DFT code, HSE06 single point with band energies (24 atoms, 24 k-points, bands at 3 k-points): 70 s on 16 vCPUs (AMD EPYC).", "Our DFT code, r²SCAN single point with band energies (24 atoms, 90 k-points, bands at 4 k-points): 19 s on 4 vCPUs (AMD EPYC).", "Our DFT code, r²SCAN DFPT Γ-point phonons, permittivity and Born charges with their ground state (24 atoms, 36 k-points, further k-points of its own for the field's response): 47 s on 16 vCPUs (AMD EPYC).", "pydefect, finite-size charge corrections, 41 runs: 2 to 8 s each on 4 vCPUs (AMD EPYC), summing to 2.1 min.", "Its runs, timed or not, include those on the perfect crystal, and the semilocal search for the defect's structures."]}}